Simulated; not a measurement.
{"formula": "Ca5Ga2As", "space_group": "I4/mcm", "property": "relaxed structure and formation energy", "method": {"name": "r²SCAN", "program": "dft", "known_error": "On alloys and other crystals with few anions or none in our tests, it missed measured formation enthalpies by 0.05 eV per atom and volumes by 1.5% on average. Its competing phases and elements may have used any of our builds. Put on one zero, their energies agreed within 0.13 meV per atom in nine of ten, but about one magnetic run in fifty ended in another state."}, "notes": ["A learned potential took the relaxation's first steps, and DFT finished it. No distortion of lower symmetry was looked for, except any that an order of spins or orbitals brings, so the crystal may be unstable against one.", "The hull is built from a list of measured and predicted phases of these elements, in the same method. Most of those were relaxed by a learned potential and then loosely by DFT, which in a few left the potential's cell as it was.", "The states at the Fermi level are averaged over about 0.1 eV.", "A label such as Ca1 counts that element's sites, in the structure's order.", "The formation energy is relative to fcc Ca, α-Ga and black As (not its usual form).", "Our list of phases has no other structure of this formula, so none was compared."], "caution": "Some of these results are doubtful; see the notes after them.", "structure": {"cell": {"a": 7.851, "c": 14.326}, "sites": [["Ca", "4c", 0, 0, 0], ["Ca", "16l", 0.174, 0.674, 0.1443], ["Ga", "8h", 0.3863, 0.8863, 0], ["As", "4a", 0, 0, 0.25]], "relaxed_in": "r²SCAN", "before_relaxation": {"source": "a calculated one from the Alexandria database", "space_group": "I4/mcm", "cell": {"a": 7.872, "c": 14.448}, "sites": [["Ca", "4c", 0, 0, 0], ["Ca", "16l", 0.1732, 0.6732, 0.1451], ["Ga", "8h", 0.3839, 0.8839, 0], ["As", "4a", 0, 0, 0.25]]}}, "values": {"formation_energy_eV_per_atom": -0.671, "energy_above_hull_meV_per_atom": 60, "cohesive_energy_eV_per_atom": 3.04, "band_gap_eV": 0.0, "states_at_fermi_level_per_eV_per_atom": 0.48, "unenhanced_sommerfeld_coefficient_mJ_per_K2_per_mol_of_atoms": 1.14, "density_g_per_cm3": 3.12, "volume_Å3_per_atom": 27.6, "magnetic_order": "ferromagnetic", "kind_of_order_is_decided_in_this_method": false, "net_moment_μB_per_formula_unit": 0.81, "dimensions_of_bonding": 3, "is_polar": false, "nearest_neighbours_Å": {"Ga–Ga": 2.52, "Ca–Ga": 3.1, "Ca–As": 3.27}, "neighbours": {"Ca1": "4 Ga at 3.16 Å, 8 Ca at 3.56 Å and 2 As at 3.58 Å", "Ca2": "3 Ga (2 at 3.10 and 1 at 3.14 Å), 2 As at 3.27 Å and 4 Ca (1 at 3.47, 2 at 3.56 and 1 at 3.87 Å)", "Ga": "1 Ga at 2.52 Å and 8 Ca (4 at 3.10, 2 at 3.14 and 2 at 3.16 Å)", "As": "10 Ca (8 at 3.27 and 2 at 3.58 Å)"}, "lowest_mixture_of_other_formulas": [{"formula": "Ca8Ga7", "space_group": "P2_13", "share_of_atoms": 0.336, "formation_energy_eV_per_atom": -0.519, "structure_is_by_analogy": true}, {"formula": "Ca5As3", "space_group": "P6_3/mcm", "share_of_atoms": 0.333, "formation_energy_eV_per_atom": -1.312, "structure_is_from": "the Materials Project"}, {"formula": "Ca28Ga11", "space_group": "Imm2", "share_of_atoms": 0.331, "formation_energy_eV_per_atom": -0.362, "structure_is_from": "the Materials Project"}], "energy_above_that_mixture_meV_per_atom": 60}, "notes_on_the_results": {"notes": ["The magnetic order is undecided, since the lowest states are too close to rank with confidence. DFT often gives a metal weak moments that the real one lacks, so this one's may not be real.", "In its magnetic order, a distortion shifts atoms by up to 0.01 Å, which is averaged out in the structure that is given."]}, "run_times": {"relaxation_and_ground_state": ["The learned potential PET-MAD, first guess at the structure, which DFT may not use (16 atoms): 13 s on 4 vCPUs (AMD EPYC).", "r²SCAN single point, 8 runs (16 atoms): from 9 s (75 k-points, light settings) to 1.8 min (75 k-points, spin-polarised, light settings) on 4 vCPUs, summing to 5.4 min.", "r²SCAN single point, 4 runs (16 atoms, spin-polarised): from 13 s (200 k-points) to 41 s (75 k-points, light settings) on 16 vCPUs, summing to 1.8 min.", "r²SCAN relaxation, 6 runs (16 atoms): from 10 s (5×5×5 k-mesh, 4 steps) to 52 s (5×5×5 k-mesh, spin-polarised, 7 steps) on 16 vCPUs, summing to 3.1 min.", "r²SCAN single point with band energies (16 atoms, 200 k-points, bands at 99 k-points, spin-polarised): 45 s on 16 vCPUs (AMD EPYC).", "Together these used 1.9 vCPU-hours."]}}